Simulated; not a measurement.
{"material": "amorphous B₃₉Si₃₆P₂₅ oxide", "family": "silicate glasses and oxynitrides", "design": {"base": "Si", "second": "P", "second_percent": 25, "third": "B", "third_percent": 39, "fourth": null, "fourth_percent": 0, "nitrogen": 0}, "nominal_atomic_percent": {"B": 13.31, "O": 65.87, "P": 8.53, "Si": 12.29}, "method": "One cell of this glass, which learned potentials quenched from the melt and DFT then relaxed. One cell's values scatter about the glass's. Springs kept the hot anions from pairing. So fast a quench leaves more disorder than a real glass has, and the composition may really crystallise or unmix. VASP then calculated the cells in r²SCAN+rVV10 at one k-point, without spin. A cell counts as relaxed if no force is over 0.15 eV/Å. A learned potential proposes how the ions follow a strain or a field, and directions in which it slides are pinned. That can leave one cell's modulus a fifth too high. The moduli are Voigt's averages, an upper bound. Neighbours are counted within 1.32 times the cation's usual distance to its three nearest anions, and their means are over the cations. The mean bond length averages each kind of bond's median. The formation energy is from the elements' crystals and molecules, whose runs had their own cutoff and k-meshes, with no correction. The electrons' responses are plain r²SCAN's. The spectrum is of independent electrons on a finer mesh, with the empty bands raised by HSE06's shift. Tauc's line is fitted where α is 30,000 to 200,000 per cm, and no gap is given where it ends well below the cells' lowest transitions. The index is at 633 nm, from ε∞ in a finite field, with that spectrum's dispersion.", "check_against_measurements": {"summary": "Against measurements on dense films and bulk glasses of oxides and oxynitrides, this method's mean error, and its root-mean-square error in a change, were: density 1% low and 5% (45 cases); Young's modulus 18% low and 21% (29 cases); index 1% high and 3% (34 cases); dielectric constant κ 3% low and 37% (76 cases); Tauc gap 13% low and 23% (31 cases, and 1 with no value). Over amorphous materials of all sorts, they were 1% high and 2% for 50 bond lengths, and 1% high and 13% for 53 coordination numbers. No formation energy or thermal conductivity was compared.", "properties": {"density": {"bar": "met", "least_change_taken_as_resolved": "12%"}, "Young's modulus": {"bar": "missed, with an error in a change of 21% (23% among films), against a bar of 11% and 64% for predicting no change", "least_change_taken_as_resolved": "26%"}, "refractive index": {"bar": "missed, with an error in a change of 4.1% among films, against a bar of 3.5% and 19% for predicting no change", "least_change_taken_as_resolved": "7%"}, "dielectric constant κ": {"bar": "missed, with an error in a change of 37% (45% among films), against a bar of 15% and 90% for predicting no change", "least_change_taken_as_resolved": "57%"}, "Tauc gap": {"bar": "missed, with an error in a change of 23%, against a bar of 9% and 39% for predicting no change", "least_change_taken_as_resolved": "26%"}, "mean bond length": {"bar": "missed, with an error in a change of 2.7% among films, against a bar of 2% and 22% for predicting no change", "least_change_taken_as_resolved": "4%"}, "mean coordination number": {"bar": "missed, with an error in a change of 13% (15% among films), against a bar of 10% and 69% for predicting no change", "least_change_taken_as_resolved": "17%"}}}, "atoms_in_the_cell": {"B": 13, "O": 66, "P": 9, "Si": 12}, "density_g_per_cm3": 2.24, "youngs_modulus_gpa": 49.636, "mean_coordination": 3.706, "mean_bond_length_angstrom": 1.523, "formation_energy_ev_per_atom": -2.579, "static_dielectric_constant": 4.184, "refractive_index": 1.489, "tauc_gap_ev": 7.868, "bulk_modulus_gpa": 36.389, "shear_modulus_gpa": 19.501, "electronic_dielectric_constant": 2.193, "hse06_gap_between_levels_at_gamma_ev": 6.647, "failures": [], "structure_from_the_learned_potential": {"cubic_cell_side_angstrom": 11.001, "positions_angstrom": {"B": [[6.678, 4.813, 5.571], [2.296, 3.329, 9.709], [7.368, 7.214, 5.629], [9.259, 1.846, 3.04], [9.558, 0.311, 4.926], [2.973, 8.144, 7.203], [7.552, 10.619, 10.928], [2.747, 8.033, 0.486], [1.114, 6.467, 7.728], [2.859, 3.829, 2.047], [5.812, 0.759, 6.629], [5.125, 10.352, 0.14], [10.338, 5.335, 4.798]], "O": [[2.833, 9.085, 8.212], [9.774, 8.822, 3.209], [1.659, 8.579, 10.832], [6.857, 3.615, 5.721], [3.437, 9.416, 4.018], [7.063, 0.894, 7.128], [2.82, 4.576, 9.765], [6.584, 8.437, 5.946], [5.403, 9.297, 8.142], [9.119, 6.628, 2.189], [6.415, 9.987, 0.283], [4.112, 2.939, 4.571], [4.293, 9.453, 10.491], [1.652, 10.981, 3.087], [10.792, 4.572, 1.664], [6.934, 3.335, 0.857], [7.997, 9.783, 8.206], [5.256, 2.641, 9.876], [10.64, 2.12, 2.816], [2.652, 4.939, 1.307], [2.719, 3.13, 6.808], [6.491, 6.103, 5.628], [5.365, 10.535, 6.03], [1.194, 5.035, 7.366], [8.913, 1.312, 4.325], [7.995, 7.414, 4.298], [9.624, 5.127, 5.96], [0.2, 2.796, 6.58], [4.929, 1.751, 6.704], [10.408, 8.544, 9.655], [3.093, 6.895, 3.692], [2.162, 7.134, 7.005], [8.378, 7.154, 6.717], [1.189, 8.539, 3.329], [9.271, 0.978, 8.219], [2.755, 2.285, 10.485], [9.052, 10.734, 6.103], [4.674, 0.604, 0.419], [10.793, 6.974, 7.219], [10.391, 6.634, 4.298], [4.063, 3.183, 1.973], [10.669, 10.693, 4.468], [2.843, 0.765, 5.377], [3.952, 0.461, 8.934], [1.141, 6.695, 9.177], [8.537, 3.097, 2.75], [10.894, 10.307, 1.589], [6.699, 4.827, 2.925], [7.648, 0.833, 10.286], [8.858, 0.803, 2.002], [10.958, 4.327, 4.236], [9.006, 5.411, 10.913], [6.248, 2.287, 2.992], [3.37, 6.977, 10.912], [1.302, 3.017, 8.825], [9.198, 5.379, 8.334], [3.102, 8.539, 1.721], [5.054, 5.046, 0.046], [9.21, 3.072, 9.721], [0.143, 6.83, 0.438], [4.204, 0.742, 3.157], [4.106, 8.286, 6.339], [8.707, 10.002, 0.403], [1.873, 3.313, 2.807], [10.187, 0.921, 10.82], [7.025, 4.47, 9.485]], "P": [[8.336, 10.974, 7.438], [5.405, 9.088, 6.594], [7.091, 3.505, 2.444], [0.496, 7.723, 10.16], [9.302, 7.439, 3.511], [9.5, 6.204, 7.075], [2.733, 8.226, 3.239], [1.243, 3.499, 7.309], [9.706, 0.026, 1.009]], "Si": [[3.587, 2.134, 5.867], [3.492, 5.392, 0.009], [9.062, 1.484, 9.74], [4.146, 1.522, 10.186], [6.029, 3.861, 10.606], [2.992, 0.008, 3.927], [0.328, 9.957, 3.19], [10.029, 5.84, 1.064], [8.612, 4.564, 9.617], [4.643, 2.288, 3.189], [4.044, 9.842, 8.945], [0.283, 3.572, 2.847]]}}, "structure_relaxed_by_dft": {"cubic_cell_side_angstrom": 11.034, "positions_angstrom": {"B": [[6.708, 4.814, 5.536], [2.308, 3.339, 9.747], [7.398, 7.237, 5.643], [9.286, 1.874, 3.041], [9.575, 0.318, 4.92], [2.978, 8.179, 7.237], [7.576, 10.663, 10.971], [2.774, 8.04, 0.491], [1.119, 6.487, 7.766], [2.875, 3.848, 2.061], [5.825, 0.749, 6.646], [5.129, 10.383, 0.156], [10.376, 5.361, 4.825]], "O": [[2.851, 9.117, 8.251], [9.824, 8.829, 3.174], [1.676, 8.582, 10.88], [6.86, 3.61, 5.674], [3.429, 9.435, 4.025], [7.081, 0.887, 7.141], [2.827, 4.589, 9.814], [6.584, 8.434, 5.993], [5.418, 9.337, 8.166], [9.142, 6.632, 2.213], [6.43, 10.049, 0.284], [4.116, 2.93, 4.587], [4.307, 9.474, 10.529], [1.649, 11.014, 3.106], [10.839, 4.609, 1.674], [6.949, 3.327, 0.862], [8.024, 9.805, 8.184], [5.27, 2.628, 9.929], [10.666, 2.164, 2.827], [2.692, 4.967, 1.324], [2.704, 3.118, 6.821], [6.549, 6.107, 5.598], [5.389, 10.552, 6.047], [1.232, 5.053, 7.413], [8.939, 1.331, 4.321], [8.04, 7.489, 4.317], [9.661, 5.147, 5.99], [0.177, 2.848, 6.63], [4.93, 1.735, 6.727], [10.483, 8.611, 9.687], [3.073, 6.919, 3.716], [2.155, 7.174, 7.045], [8.406, 7.165, 6.737], [1.197, 8.566, 3.3], [9.288, 0.972, 8.233], [2.763, 2.294, 10.526], [9.079, 10.793, 6.111], [4.648, 0.593, 0.445], [10.82, 6.975, 7.256], [10.405, 6.664, 4.322], [4.07, 3.175, 1.988], [10.668, 10.709, 4.448], [2.853, 0.752, 5.395], [3.976, 0.461, 8.981], [1.128, 6.711, 9.224], [8.548, 3.116, 2.742], [10.927, 10.361, 1.584], [6.7, 4.83, 2.907], [7.682, 0.835, 10.306], [8.906, 0.831, 1.988], [11.005, 4.362, 4.257], [9.041, 5.407, 10.953], [6.262, 2.292, 3.0], [3.404, 6.994, 10.935], [1.319, 3.027, 8.85], [9.207, 5.401, 8.362], [3.136, 8.536, 1.732], [5.079, 5.046, 0.042], [9.244, 3.078, 9.74], [0.115, 6.871, 0.435], [4.212, 0.735, 3.177], [4.114, 8.322, 6.371], [8.735, 10.047, 0.416], [1.879, 3.344, 2.819], [10.22, 0.915, 10.833], [7.053, 4.459, 9.519]], "P": [[8.358, 11.009, 7.44], [5.418, 9.113, 6.622], [7.1, 3.504, 2.445], [0.503, 7.755, 10.2], [9.336, 7.466, 3.518], [9.524, 6.219, 7.106], [2.736, 8.246, 3.242], [1.248, 3.521, 7.342], [9.739, 0.038, 1.002]], "Si": [[3.59, 2.13, 5.888], [3.52, 5.408, 0.013], [9.095, 1.487, 9.753], [4.148, 1.519, 10.239], [6.051, 3.855, 10.64], [2.994, 11.033, 3.942], [0.323, 9.981, 3.181], [10.055, 5.863, 1.071], [8.642, 4.573, 9.648], [4.655, 2.283, 3.205], [4.062, 9.874, 8.983], [0.29, 3.609, 2.865]]}}, "run_times": ["melt and quench on the learned potential PET-MAD-S 1.6 (with VASP's single points, to correct its pressure), 6 runs (99 to 103 atoms): 5,975 to 11,218 s each on 4 vCPUs (AMD EPYC, Intel Xeon).", "r²SCAN+rVV10 relaxation in VASP, 6 runs (99 to 103 atoms): 258 to 1,530 s each on 16 vCPUs (AMD EPYC, Intel Xeon).", "r²SCAN response to a field in VASP, 4 runs (99 to 102 atoms): 1,150 to 2,744 s each on 16 vCPUs (AMD EPYC).", "r²SCAN response to a field in VASP (again, by damped steps, as the Born charges had missed their sum rule), 4 runs (99 to 102 atoms): 1,808 to 2,232 s each on 16 vCPUs (AMD EPYC).", "r²SCAN+rVV10 force constants in VASP, 4 runs (99 to 102 atoms): 539 to 1,507 s each on 16 vCPUs (AMD EPYC).", "r²SCAN+rVV10 elastic constants in VASP, 6 runs (99 to 103 atoms): 846 to 1,314 s each on 16 vCPUs (AMD EPYC, Intel Xeon).", "HSE06 levels in VASP, 4 runs (99 to 102 atoms): 76 to 169 s each on 16 vCPUs (AMD EPYC, Intel Xeon).", "r²SCAN optical spectrum in VASP, 4 runs (99 to 102 atoms): 555 to 1,078 s each on 16 vCPUs (AMD EPYC)."]}